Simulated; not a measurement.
{"formula": "Sr2Au6In", "space_group": "P-3m1", "property": "relaxed structure and formation energy", "method": {"name": "r²SCAN", "program": "our DFT code", "known_error": "On alloys and other crystals with few anions or none in our tests, it missed measured formation enthalpies by 0.05 eV per atom and volumes by 1.5% on average. Its competing phases and elements may have used any of our builds. Put on one zero, their energies agreed within 0.13 meV per atom in nine of ten, but about one magnetic run in fifty ended in another state."}, "notes": ["A learned potential took the relaxation's first steps, and DFT finished it. No distortion of lower symmetry was looked for, except any that an order of spins or orbitals brings, so the crystal may be unstable against one.", "The values with spin–orbit coupling rest on a further run, with no atom moved. All the others leave it out. In our tests on six compounds, our DFT code and VASP differed by 0.01 eV per atom on average in the coupling's effect on the formation energy.", "The hull is built from a list of measured and predicted phases of these elements, in the same method. Most of those were relaxed by a learned potential and then loosely by DFT, which in a few left the potential's cell as it was.", "In our tests the cohesive energies of 22 transition metals missed by 0.4 eV per atom on average, and a compound carries its elements' errors in proportion.", "The states at the Fermi level are averaged over about 0.1 eV.", "The formation energy is relative to fcc Sr (ferromagnetic in r²SCAN, unlike the real metal; the moments lower that metal by about 8 meV per Sr atom), fcc Au and tetragonal In.", "Our list of phases has no other structure of this formula, so none was compared."], "structure": {"cell": {"a": 6.367, "c": 5.849}, "sites": [["Sr", "2d", "1/3", "2/3", 0.1653], ["Au", "6i", 0.1844, 0.8156, 0.6736], ["In", "1a", 0, 0, 0]], "relaxed_in": "r²SCAN", "before_relaxation": {"source": "a calculated one from the Alexandria database", "space_group": "P-3m1", "cell": {"a": 6.419, "c": 5.915}, "sites": [["Sr", "2d", "1/3", "2/3", 0.1658], ["Au", "6i", 0.1838, 0.8162, 0.6744], ["In", "1a", 0, 0, 0]]}}, "values": {"formation_energy_eV_per_atom": -0.6, "energy_above_hull_meV_per_atom": 21, "cohesive_energy_eV_per_atom": 3.55, "band_gap_eV": 0.0, "states_at_fermi_level_per_eV_per_atom": 0.32, "unenhanced_sommerfeld_coefficient_mJ_per_K2_per_mol_of_atoms": 0.75, "density_g_per_cm3": 11.9, "volume_Å3_per_atom": 22.82, "magnetic_order": "none", "formation_energy_with_spin_orbit_eV_per_atom": -0.589, "band_gap_with_spin_orbit_eV": 0.0, "states_at_fermi_level_with_spin_orbit_per_eV_per_atom": 0.34, "dimensions_of_bonding": 3, "is_polar": false, "nearest_neighbours_Å": {"Au–In": 2.79, "Sr–Au": 3.31}, "neighbours": {"Sr": "12 Au (3 at 3.31, 6 at 3.33 and 3 at 3.40 Å)", "Au": "1 In at 2.79 Å, 4 Au (2 at 2.85 and 2 at 2.87 Å) and 4 Sr (1 at 3.31, 2 at 3.33 and 1 at 3.40 Å)", "In": "6 Au at 2.79 Å [octahedron, angles 78 to 102°]"}, "shortest_distances_of_other_pairs_Å": {"Sr–In": 3.8}, "lowest_mixture_of_other_formulas": [{"formula": "SrAu5In", "space_group": "I-4m2", "share_of_atoms": 0.477, "formation_energy_eV_per_atom": -0.485, "structure_is_from": "the Materials Project"}, {"formula": "SrAu2", "space_group": "Imma", "share_of_atoms": 0.386, "formation_energy_eV_per_atom": -0.793, "structure_is_from": "the Materials Project"}, {"formula": "Sr10Au27In17", "space_group": "Pm", "share_of_atoms": 0.136, "formation_energy_eV_per_atom": -0.611, "structure_is_from": "the Materials Project"}], "energy_above_that_mixture_meV_per_atom": 21}, "notes_on_the_results": {"notes": ["The relaxed crystal is itself among the listed phases, one from Alexandria.", "No lower state came from starting with parallel spins."]}, "run_times": {"relaxation_and_ground_state": ["The learned potential PET-MAD, first guess at the structure, which DFT may not use (9 atoms): 12 s on 4 vCPUs (Intel Xeon).", "Our DFT code, r²SCAN single point, 5 runs (9 atoms): from 8 s (180 k-points, light settings) to 17 s (180 k-points, spin-polarised, light settings) on 4 vCPUs (Intel Xeon), summing to 64 s.", "Our DFT code, r²SCAN relaxation, 2 runs (9 atoms): 13 s (180 k-points, 5 steps) and 36 s (486 k-points, 4 steps) on 4 vCPUs (Intel Xeon 6975P-C).", "Our DFT code, r²SCAN single point with band energies (9 atoms, 252 k-points, bands at 143 k-points): 22 s on 4 vCPUs (Intel Xeon Platinum 8488C).", "Our DFT code, r²SCAN single point with density of states (9 atoms, 5×5×5 k-mesh, 10×10×10 k-mesh for the density of states): 20 s on 4 vCPUs (Intel Xeon Platinum 8488C).", "Our DFT code, r²SCAN+SOC single point with density of states (9 atoms, 5×5×5 k-mesh, 10×10×10 k-mesh for the density of states): 44 s on 4 vCPUs (Intel Xeon 6975P-C).", "Together these used 14 vCPU-minutes."]}}